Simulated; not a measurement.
{"formula": "ScTiIr", "space_group": "P-62m", "property": "optical response and colour of a metal", "method": {"name": "r²SCAN", "program": "dft", "known_error": "In our tests on 21 metals, its reflectance near 633 nm missed the measured one by 4 percentage points in the median, but by 19 to 28 in copper, TiN and AuAl₂, and in an earlier test by 38 in VN."}, "notes": ["The spectrum is that of independent particles, without local fields or spin–orbit coupling. The free electrons' damping isn't calculated, but taken as 0.1 eV. The transitions between bands are smeared by 0.1 eV, and their lifetimes, which would smooth peaks and dips, are left out.", "A reflectance is a flat surface's at normal incidence, and the colour is that of its mirror reflection in daylight. They and ε are means over polarisations. The film is free-standing and has that mean ε, and the sunlight is AM1.5G. The sphere is far smaller than the wavelength, and a value for a range is a mean over photon energy. The dip is the lowest clear local minimum from 390 to 750 nm, and its place is only rough.", "The lowest plasmon is taken as the first energy at which ε₁ rises through zero with an ε₂ under 2, or under 5 if that zero is sharp. The strongest peak of energy loss can lie far higher. Over 8 eV ε₁ often grazes zero, so the plasmon can be many eV wide, and another zero could have counted. Its energy hasn't been tested against measurement."], "caution": "The crystal's structure or ground state is in some doubt; see the notes after the results.", "structure": {"cell": {"a": 6.556, "c": 4.37}, "sites": [["Sc", "3f", 0.4233, 0, 0], ["Ti", "3g", 0.7483, 0, 0.5], ["Ir", "1a", 0, 0, 0], ["Ir", "2d", "1/3", "2/3", 0.5]], "relaxed_in": "r²SCAN", "starting_structure": "a calculated one from the Alexandria database"}, "values": {"unscreened_plasma_energy_of_free_electrons_eV": 2.49, "least_unscreened_plasma_energy_over_polarisations_eV": 2.01, "polarisation_of_plasmon_and_onset": "along c", "lowest_plasmon_eV": 12.2, "interband_onset_eV": null, "reflectance_percent": {"450 nm": 48, "550 nm": 45, "633 nm": 46, "650 nm": 46}, "permittivity_at_633_nm": {"ε1": 6.0, "ε2": 18}, "dip_in_reflectance": {"wavelength_nm": 570, "reflectance_percent": 44}, "interband_ε2": {"0.5 eV": 46, "0.75 eV": 26, "1 eV": 24, "1.25 eV": 21, "1.5 eV": 20, "2 eV": 17, "3 eV": 16, "5 eV": 10}, "colour_CIELAB": {"L*": 73, "a*": 2, "b*": -2, "C*": 3}, "sunlight_absorbed_by_an_opaque_piece_percent": 50, "daylight_through_a_10_nm_film_percent": 28, "width_of_hyperbolic_range_eV": 0.0, "absorption_of_a_small_sphere_in_water_um2_per_um3": {"400 to 700 nm": 11, "700 to 1350 nm": 5.8}, "mean_interband_ε2_from_800_to_2500_nm": 25}, "ground_state": {"method": "r²SCAN", "program": "dft", "energy_above_hull_meV_per_atom": 49, "magnetic_order": "none"}, "notes_on_the_results": {"notes": ["The free electrons' plasma energy is 2.49 eV (2.0 across c and 3.2 along c). The plasmon is given for light polarised along c, where the crystal conducts best. That polarisation's ε₁ first rises through zero at 1.00 eV, but with an ε₂ of 16 that is too damped to count as a plasmon. The lowest zero that is sharp, or has little loss, is the plasmon at 12.20 eV.", "Up to 8 eV, the mean ε₂ of the transitions between bands has a local peak of 21 at 3.9 eV. For light polarised along c, the ε₂ of the transitions between bands is already over 1 at 0.3 eV, the lowest energy that is looked at, so no onset is given. A clear window, in which it stays under 1 just above the plasmon, is looked for only where the plasmon lies under 5 eV.", "At 633 nm, by axis, ε is 5.5 + 22i across c and 6.9 + 9.4i along c. Depending on the polarisation, it reflects 52% across c and 35% along c, a contrast of 17 points.", "The absorption of a small sphere of it in water has no strong, clear peak between 0.5 and 5 eV, but rises to 48 μm² per μm³ by 5 eV. The sphere's plasmon needs ε₁ near −3.5 and a small ε₂.", "From 0.74 eV to 1.00 eV, ε₁ is negative for one polarisation and positive for another, and that is the widest of several such stretches. But to count as hyperbolic it has to be larger in size than ε₂ in both, and no such range is 0.05 eV wide. Within that stretch it comes nearest at 0.88 eV, where ε is 5.1 + 31i across c and −3.2 + 18i along c.", "The remaining notes are on the crystal's structure and ground state.", "The crystal lies 49 meV per atom above another structure of this formula, one built by analogy with a form of ScIrGe, in space group Pnma."]}, "run_times": {"this_property": ["r²SCAN single point with independent-particle optics (9 atoms, 490 k-points, 154 bands, k·p interpolation between the k-points): 2.4 min on 4 vCPUs (Intel Xeon)."]}}